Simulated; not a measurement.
{"formula": "K5SnAs3", "space_group": "P2_1/c", "property": "effective masses", "method": {"name": "r²SCAN+rVV10 without spin–orbit coupling or phonons, as the bare bands' conductivity masses, averaged over each edge's carriers at 300 K", "program": "The DFT code and BoltzTraP2 26.3.1", "known_error": "We have no test on bands as narrow as its holes', whose masses depend strongly on the functional, and whose real carriers often hop as small polarons, while in our tests the electrons' masses of 12 semiconductors were 8% off HSE06's."}, "notes": ["A carrier's mass is the harmonic mean over directions.", "The distance to the next band is the least at one k-point, among the states within 0.1 eV of the edge.", "Spin–orbit coupling on its heavy atoms can change the masses markedly."], "caution": "The crystal's structure or ground state is in some doubt; see the notes after the results.", "values": {"electron_mass_mₑ": 0.21, "electron_masses_by_direction_mₑ": {"along b": 0.19, "at 16° from [10−1]": 0.2, "at 23° from [101]": 0.24}, "electron_density_of_states_mass_mₑ": 0.2, "effective_density_of_conduction_states_at_300_K_per_cm3": 2.2e+18, "conduction_bottom_at": "Γ", "distance_to_the_next_conduction_band_eV": 0.54, "hole_mass_mₑ": 3.3, "hole_masses_by_direction_mₑ": {"along b": 1.5, "at 16° from the normal to the bc plane": 7.0, "at 16° from c": 8.8}, "hole_density_of_states_mass_mₑ": 3.6, "effective_density_of_valence_states_at_300_K_per_cm3": 1.7e+20, "valence_top_at": "Γ", "distance_to_the_next_valence_band_eV": 0.0}, "structure": {"cell": {"a": 9.202, "b": 8.192, "c": 17.691, "beta": 121.12}, "sites": [["K", "4e", 0.0021, 0.1779, 0.4211], ["K", "4e", 0.0646, 0.5065, 0.7598], ["K", "4e", 0.2843, 0.0024, 0.0914], ["K", "4e", 0.3192, 0.1675, 0.741], ["K", "4e", 0.4112, 0.5156, 0.076], ["Sn", "4e", 0.3377, 0.6403, 0.4135], ["As", "4e", 0.0769, 0.744, 0.92], ["As", "4e", 0.3484, 0.7288, 0.2735], ["As", "4e", 0.3582, 0.1891, 0.9359]], "relaxed_in": "r²SCAN+rVV10", "starting_structure": "a measured one from the Crystallography Open Database"}, "ground_state": {"method": "r²SCAN+rVV10", "program": "dft", "energy_above_hull_meV_per_atom": 0, "magnetic_order": "none"}, "notes_on_the_results": {"notes": ["The remaining notes are on the crystal's structure and ground state.", "At its size, the gap in r²SCAN+rVV10 is typically 20 to 40% too narrow, by our tests, and can be under half the real one."]}, "run_times": {"this_property": ["r²SCAN+rVV10 single point with band energies, 6 runs (36 atoms, 8 k-points): from 23 s (bands at 18 k-points) to 2.6 min (bands at 320 k-points) on 16 vCPUs (AMD EPYC), summing to 11 min.", "BoltzTraP2, band interpolation and Boltzmann transport (36 atoms, 14 bands, 509 irreducible k-points): 8 s on 4 vCPUs (AMD EPYC).", "Together these used 3.0 vCPU-hours."]}}